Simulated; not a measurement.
{"formula": "ScMgInGa", "space_group": "Pmmm", "property": "relaxed structure and formation energy", "method": {"name": "r²SCAN", "program": "dft", "known_error": "On alloys and other crystals with few anions or none in our tests, it missed measured formation enthalpies by 0.05 eV per atom and volumes by 1.5% on average. Its competing phases and elements may have used any of our builds. Put on one zero, their energies agreed within 0.13 meV per atom in nine of ten, but about one magnetic run in fifty ended in another state."}, "notes": ["A learned potential took the relaxation's first steps, and DFT finished it. No distortion of lower symmetry was looked for, except any that an order of spins or orbitals brings, so the crystal may be unstable against one.", "The hull is built from a list of measured and predicted phases of these elements, in the same method. Most of those were relaxed by a learned potential and then loosely by DFT, which in a few left the potential's cell as it was.", "In our tests the cohesive energies of 22 transition metals missed by 0.4 eV per atom on average, and a compound carries its elements' errors in proportion.", "The states at the Fermi level are averaged over about 0.1 eV.", "Our list of phases has no other structure of this formula, so none was compared."], "structure": {"cell": {"a": 4.202, "b": 4.315, "c": 4.394}, "sites": [["Sc", "1a", 0, 0, 0], ["Mg", "1g", 0, 0.5, 0.5], ["In", "1d", 0.5, 0, 0.5], ["Ga", "1f", 0.5, 0.5, 0]], "relaxed_in": "r²SCAN", "before_relaxation": {"source": "a calculated one from the Alexandria database", "space_group": "Pmmm", "cell": {"a": 4.237, "b": 4.332, "c": 4.418}, "sites": [["Sc", "1a", 0, 0, 0], ["Mg", "1g", 0, 0.5, 0.5], ["In", "1d", 0.5, 0, 0.5], ["Ga", "1f", 0.5, 0.5, 0]]}}, "values": {"formation_energy_eV_per_atom": -0.442, "energy_above_hull_meV_per_atom": 23, "cohesive_energy_eV_per_atom": 3.19, "band_gap_eV": 0.0, "states_at_fermi_level_per_eV_per_atom": 0.3, "unenhanced_sommerfeld_coefficient_mJ_per_K2_per_mol_of_atoms": 0.71, "density_g_per_cm3": 5.29, "volume_Å3_per_atom": 19.91, "magnetic_order": "none", "dimensions_of_bonding": 3, "is_polar": false, "nearest_neighbours_Å": {"Mg–In": 3.01, "Sc–Ga": 3.01}, "neighbours": {"Sc": "4 Ga at 3.01 Å, 4 In at 3.04 Å and 4 Mg at 3.08 Å [cuboctahedron]", "Mg": "4 In at 3.01 Å, 4 Ga at 3.04 Å and 4 Sc at 3.08 Å [cuboctahedron]", "In": "4 Mg at 3.01 Å, 4 Sc at 3.04 Å and 4 Ga at 3.08 Å [cuboctahedron]", "Ga": "4 Sc at 3.01 Å, 4 Mg at 3.04 Å and 4 In at 3.08 Å [cuboctahedron]"}, "lowest_mixture_of_other_formulas": [{"formula": "ScMgGa2", "space_group": "P4/mmm", "share_of_atoms": 0.5, "formation_energy_eV_per_atom": -0.492, "structure_is_from": "Alexandria"}, {"formula": "ScMgIn2", "space_group": "P4/mmm", "share_of_atoms": 0.5, "formation_energy_eV_per_atom": -0.439, "structure_is_from": "Alexandria"}], "energy_above_that_mixture_meV_per_atom": 23}, "notes_on_the_results": {"notes": ["The formation energy is relative to hcp Sc (ferromagnetic in r²SCAN, unlike the real metal; the moments lower that metal by about 40 meV per Sc atom), hcp Mg, tetragonal In and α-Ga.", "No lower state came from starting with parallel or opposed spins."]}, "run_times": {"relaxation_and_ground_state": ["The learned potential PET-MAD, first guess at the structure, which DFT may not use (4 atoms): 11 s on 4 vCPUs (Intel Xeon).", "r²SCAN single point, 11 runs: from 5 s (4 atoms, 384 k-points, light settings) to 13 s (8 atoms, 196 k-points, spin-polarised, light settings) on 4 vCPUs (AMD EPYC), summing to 1.7 min.", "r²SCAN relaxation (4 atoms, 432 k-points, 5 steps): 15 s on 4 vCPUs (AMD EPYC).", "r²SCAN relaxation (4 atoms, 2,640 k-points, 5 steps): 14 s on 16 vCPUs (AMD EPYC).", "r²SCAN single point with band energies (4 atoms, 588 k-points, bands at 445 k-points): 18 s on 4 vCPUs (AMD EPYC).", "Together these used 14 vCPU-minutes."]}}